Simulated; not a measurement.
{"formula": "Ti3TaSn2C2", "space_group": "P3m1", "property": "electric field gradients and quadrupole couplings", "method": {"name": "r²SCAN", "program": "dft", "known_error": "In our tests on 74 crystals, 83 quadrupole couplings of various elements lay typically 10% from the measured ones, and within 25% four times in five, though small ones can be far off."}, "notes": ["The gradients are for atoms at rest. Vzz is the tensor's principal value of largest size. A coupling is the size of eQVzz/h, for the isotope's tabulated quadrupole moment Q (Stone, IAEA, INDC(NDS)-0833, 2021). A site's number counts its element's sites in the structure's order.", "Spin–orbit coupling is left out, which can move the gradients at and beside Ta and Sn. In our tests it moved some heavy elements' by next to nothing, and Bi's in Bi₂Se₃ by over half.", "The remaining notes are on the crystal's structure and ground state.", "r²SCAN puts grey tin, the reference for Sn, about 0.1 eV per atom too far below white tin, the metal (against the real difference in Mehl et al., arXiv:2010.07168). So a metal's formation energy can be about 0.1 eV too high for each Sn atom, as our fit to measured intermetallics also finds, with a wide scatter. That changes its energy above the hull only where elemental Sn is a competing phase."], "caution": "Some of these results are doubtful; see the notes after them.", "structure": {"cell": {"a": 3.165, "c": 13.833}, "sites": [["Ti", "1a", 0, 0, 0], ["Ti", "1a", 0, 0, 0.3345], ["Ti", "1b", "1/3", "2/3", 0.495], ["Ta", "1b", "1/3", "2/3", 0.8311], ["Sn", "1a", 0, 0, 0.6616], ["Sn", "1b", "1/3", "2/3", 0.1669], ["C", "1c", "2/3", "1/3", 0.4146], ["C", "1c", "2/3", "1/3", 0.9197]], "relaxed_in": "r²SCAN", "starting_structure": "a calculated one from the Open Quantum Materials Database"}, "values": {"sites": {"Ti1": {"Vzz_1e21_V_per_m2": 1.56, "asymmetry": 0.0, "Vzz_axis": "along c", "isotope": "49Ti", "quadrupole_coupling_size_MHz": 9.34, "highest_NQR_line_MHz": 2.0}, "Ti2": {"Vzz_1e21_V_per_m2": 2.31, "asymmetry": 0.0, "Vzz_axis": "along c", "isotope": "49Ti", "quadrupole_coupling_size_MHz": 13.8, "highest_NQR_line_MHz": 2.95}, "Ti3": {"Vzz_1e21_V_per_m2": 2.63, "asymmetry": 0.0, "Vzz_axis": "along c", "isotope": "49Ti", "quadrupole_coupling_size_MHz": 15.7, "highest_NQR_line_MHz": 3.36}, "Ta": {"Vzz_1e21_V_per_m2": 7.17, "asymmetry": 0.0, "isotope": "181Ta", "quadrupole_coupling_size_MHz": 550, "highest_NQR_line_MHz": 118}, "Sn1": {"Vzz_1e21_V_per_m2": -26.0, "asymmetry": 0.0}, "Sn2": {"Vzz_1e21_V_per_m2": -29.0, "asymmetry": 0.0}, "C1": {"Vzz_1e21_V_per_m2": 0.13, "asymmetry": 0.0}, "C2": {"Vzz_1e21_V_per_m2": 0.16, "asymmetry": 0.0}}}, "ground_state": {"method": "r²SCAN", "program": "dft", "energy_above_hull_meV_per_atom": 24, "magnetic_order": "none"}, "notes_on_the_results": {"notes": ["At Ta, Sn1, Sn2, C1 and C2, a coarser mesh of k-points may change the gradient by up to a quarter, or by 0.04 × 10²¹ V/m² where it is small."]}, "run_times": {"this_property": ["r²SCAN single point with electric field gradients, 2 runs (8 atoms): 14 s (2,000 k-points) and 28 s (3,528 k-points) on 16 vCPUs (AMD EPYC)."]}}